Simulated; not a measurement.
{"formula": "EuMgCdTl", "space_group": "F-43m", "property": "orbital make-up of the electronic states", "method": {"name": "r²SCAN, with Löwdin's projections of the states", "program": "our DFT code", "known_error": "In our tests on 61 crystals, our DFT code and VASP agreed within 0.05 eV on a centre and 1 point on a share nine times in ten, but another choice of orbitals often changes a share by 10 to 60% of itself, and typically moves a centre by 0.1 eV, or by 0.3 for an early metal's d and 0.7 for a metal's p."}, "notes": ["Our DFT code projects the states on free atoms' orbitals, made orthogonal by Löwdin's method, and our own script averages over energy, so counts and shares are approximate.", "A shell's centre is the mean energy of the middle 80% of its filled states, over all its element's atoms, and its marks are the means around their 10% and 90% points. Its count includes its share of the bonds, so a formally empty shell has one too.", "In our tests against measurement (in arXiv:1505.05245 and arXiv:2007.11150), r²SCAN put the d states of Zn and Cd 1.6 to 3.2 eV too high.", "Energies are from the Fermi level, and states are counted down to −12 eV, or −17 for Eu 5d, Cd 4d, Tl 6s and Tl 6p. A shell may have gaps between its marks, so its centre is a mean and needn't be a level. Weight in a distant band can pull a mark far out, and the centre too.", "Densities of states are of both spins, and are converged to about 5%, except beside narrow peaks and in dips. Those at the Fermi level are averaged over about 0.1 eV, so beside a steep edge they take in its tail.", "The rest of the states lies in shells that aren't named, such as most elements' outer s, or in no orbital, as between the atoms. Most metals' empty p shells aren't projected on, so their neighbours' counts and shares take in part of that weight.", "The d shell of Eu is wide enough to take in part of the neighbours' states, so its weight in the filled states and at the Fermi level can be too high.", "These states are calculated without spin–orbit coupling, which would split Eu 4f and Tl 6p.", "The remaining notes are on the crystal's structure and ground state.", "r²SCAN puts Eu's filled 4f levels too high, which narrows the gap of a compound of divalent Eu or closes it, and its volume can be 5% too small.", "r²SCAN can choose the wrong magnetic order in a metal."], "structure": {"cell": {"a": 7.434}, "sites": [["Eu", "4a", 0, 0, 0], ["Mg", "4b", 0.5, 0.5, 0.5], ["Cd", "4c", 0.25, 0.25, 0.25], ["Tl", "4d", 0.75, 0.75, 0.75]], "relaxed_in": "r²SCAN", "starting_structure": "a calculated one from the Alexandria database"}, "values": {"filled_shells": {"Eu 5d": {"electrons_per_atom": 2.3, "centre_eV": -2.48, "lower_mark_eV": -6.8, "upper_mark_eV": -0.5}, "Eu 4f": {"electrons_per_atom": 6.9, "centre_eV": -0.52, "lower_mark_eV": -0.7, "upper_mark_eV": -0.4}, "Cd 4d": {"electrons_per_atom": 9.9, "centre_eV": -9.22, "lower_mark_eV": -9.3, "upper_mark_eV": -9.2}, "Tl 6s": {"electrons_per_atom": 1.4, "centre_eV": -6.88, "lower_mark_eV": -8.0, "upper_mark_eV": -3.9}, "Tl 6p": {"electrons_per_atom": 2.7, "centre_eV": -2.01, "lower_mark_eV": -4.5, "upper_mark_eV": -0.6}}, "states_at_the_fermi_level_per_eV_per_atom": 0.4, "mean_states_per_eV_per_atom_in_ranges_from_the_fermi_level": {"−1.5 to 0 eV": 1.62, "−0.3 to 0 eV": 0.38, "0 to 0.3 eV": 0.47, "0 to 1.5 eV": 0.41}, "shares_at_the_fermi_level_percent": {"Eu 5d": 28, "Tl 6p": 25, "Eu 4f": 18, "Tl 6s": 2, "the rest": 27}, "states_at_the_fermi_level_per_eV_per_atom_of_its_element": {"Eu 5d": 0.45, "Eu 4f": 0.29, "Cd 4d": 0.006, "Tl 6s": 0.028, "Tl 6p": 0.41}}, "ground_state": {"method": "r²SCAN", "program": "our DFT code", "energy_above_hull_meV_per_atom": 0, "magnetic_order": "antiferromagnetic"}, "notes_on_the_results": {"notes": ["Within 1.5 eV of the Fermi level the density of states, per eV and atom and averaged over about 0.1 eV, is highest (7.28) at −0.50 eV. It stays above half of that from −0.62 to −0.43 eV. Within 1.5 eV of the Fermi level it is lowest (0.13) at +0.65 eV."]}, "run_times": {"this_property": ["Our DFT code, r²SCAN single point with density of states (8 atoms, 8×8×8 k-mesh, 15×15×15 k-mesh for the density of states, spin-polarised): 37 s on 16 vCPUs (AMD EPYC)."]}}